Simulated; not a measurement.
{"formula": "CaFeV(P2O7)2", "space_group": "P1", "property": "band gap", "method": {"name": "HSE06, without phonons or spin–orbit coupling", "program": "dft", "known_error": "In our tests on 44 magnetic insulators of 3d metals, HSE06 missed the measured gap, mostly an edge of absorption, by 0.7 eV on average, and was usually too wide."}, "notes": ["The least direct gap is taken within one spin.", "HSE06 can hold up moments and open a false gap in a compound that is really a metal, as many with one d electron or a mixed valence are.", "Coordinates of k are in the reciprocal axes of the conventional cell.", "The remaining notes are on the crystal's structure and ground state.", "r²SCAN+U can choose the wrong magnetic order, or give one to a crystal that really has none."], "caution": "The crystal's structure or ground state is in some doubt; see the notes after the results.", "structure": {"cell": {"a": 4.868, "b": 7.059, "c": 8.245, "alpha": 88.1, "beta": 89.58, "gamma": 69.76}, "sites": [["Ca", "1a", 0.1931, -0.0391, -0.0016], ["Fe", "1a", 0.914, 0.4518, 0.13], ["V", "1a", 0.4863, 0.8822, 0.6069], ["P", "1a", 0.0944, 0.6364, 0.7906], ["P", "1a", 0.3042, 0.6729, 0.3035], ["P", "1a", 0.4949, 0.244, 0.8979], ["P", "1a", 0.9003, 0.079, 0.3955], ["O", "1a", 0.0861, 0.9059, 0.2682], ["O", "1a", 0.0938, 0.0695, 0.5401], ["O", "1a", 0.1175, 0.5421, 0.294], ["O", "1a", 0.2999, 0.2518, 0.0471], ["O", "1a", 0.2821, 0.7714, 0.7794], ["O", "1a", 0.315, 0.4123, 0.7683], ["O", "1a", 0.4447, 0.6673, 0.4642], ["O", "1a", 0.5071, 0.6539, 0.1551], ["O", "1a", 0.5414, 0.0448, 0.8172], ["O", "1a", 0.6345, 1.0248, 0.4386], ["O", "1a", 0.7786, 0.2731, 0.9438], ["O", "1a", 0.8699, 0.6789, 0.6586], ["O", "1a", 0.8301, 0.266, 0.2866], ["O", "1a", 0.973, 0.6528, 0.9632]], "relaxed_in": "r²SCAN+U (U = 2.5 eV on Fe and 1 eV on V)", "starting_structure": "a calculated one from the Alexandria database"}, "values": {"band_gap_eV": 2.36, "gap_type": "indirect, but nearly direct", "valence_top_at": "zone-boundary point k = (0.5, 0.5, 0.5)", "conduction_bottom_at": "zone-boundary point k = (0.5, 0, 0)", "least_direct_gap_eV": 2.37, "least_direct_gap_at": "zone-boundary point k = (0.5, 0, 0)", "sizes_of_the_largest_moments_within_atomic_spheres_μB": {"Fe": 4.06, "V": 1.55, "O": 0.1}}, "ground_state": {"method": "r²SCAN+U", "program": "dft", "energy_above_hull_meV_per_atom": 27, "band_gap_eV": 1.15, "magnetic_order": "ferrimagnetic", "kind_of_order_is_decided_in_this_method": false}, "notes_on_the_results": {"notes": ["Both edges belong to the minority spin.", "The remaining notes are on the crystal's structure and ground state.", "The crystal's relaxation moved far from the starting structure.", "Another structure of this formula, one from the Materials Project in space group P1 too but with its atoms arranged differently, lies 8 meV per atom below the crystal.", "The magnetic order is undecided, since the lowest states are too close to rank with confidence."]}, "run_times": {"this_property": ["HSE06 single point with band energies (21 atoms, 30 k-points, bands at 7 k-points, spin-polarised): 85 s on 16 vCPUs (AMD EPYC)."]}}